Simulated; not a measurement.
{"formula": "Y3Au3Sb4", "space_group": "I-43d", "property": "point defect", "of": {"defect": "Y on Au's site"}, "method": {"name": "HSE06 supercell at one k-point, with the atoms held where r²SCAN left them after a search in PBEsol, and corrected for its size", "program": "VASP 6.6.1, with our DFT code for the band gap and the permittivities, our DFT code for the step to the valence-band top, and pydefect 0.10.1 for the correction", "known_error": "This sort of defect wasn't checked systematically, but donors' levels deeper than 0.1 eV were 0.3 eV from measured ones on average, and anion vacancies' 0.5 eV. Any check of this hybrid's levels against measurement, here or in the notes, used r²SCAN's step from the supercell's highest filled level to the valence-band top. None was repeated with the hybrid's own step, which is used here. That step is calculated in our DFT code, and is taken to be the same in VASP."}, "notes": ["Each charge's spin was chosen at a k-point that splits degenerate levels, and in PBEsol unless another came close there, so a higher one may be the true one. Only the nearest neighbours are listed, so longer bonds may be left out."], "caution": "Some of these results are doubtful; see the notes after them.", "structure": {"cell": {"a": 9.908}, "sites": [["Y", "12a", 0.375, 0, 0.25], ["Au", "12b", 0.875, 0, 0.25], ["Sb", "16c", 0.0867, 0.0867, 0.0867]], "relaxed_in": "r²SCAN", "starting_structure": "a measured one from the Crystallography Open Database"}, "values": {"host_band_gap_eV": 0.97, "stable_charges": [2, 1, 0], "transition_levels": [{"charges": "+2/+1", "above_valence_band_eV": 0.46, "below_conduction_band_eV": 0.51}, {"charges": "+1/0", "above_valence_band_eV": 0.9, "below_conduction_band_eV": 0.07}]}, "ground_state": {"method": "r²SCAN", "program": "our DFT code", "energy_above_hull_meV_per_atom": 0, "magnetic_order": "none"}, "notes_on_the_results": {"notes": ["Charges from +2 to −2 were calculated, in a supercell of 60 atoms whose images lie 9.9 Å apart. There, at one mean-value k-point, away from Γ, VASP relaxed 26 defect structures with PBEsol, and then, with r²SCAN, the best at each charge that the defect held. A relaxation stops, often at its first step in the second functional, once it is predicted to gain under 4 meV more in the first or 8 meV in the second, and that gain is counted. One that runs out of steps may have up to 50 meV left. The size correction (after Kumagai and Oba) uses a static permittivity of 31.", "VASP then ran HSE06 on six of the defect's structures and on the perfect cell, with the atoms held. Those are the states that were stable in r²SCAN or might become so, and the hybrid hasn't tested any other charge. The valence-band top is the perfect cell's highest level, moved by HSE06's own step from its k-point to the true top, and the gap of 1.0 eV is HSE06's by our DFT code. These values leave out spin–orbit coupling, which narrows the ground state's gap by 0.07 eV. The step from the perfect cell's highest filled level to the valence-band top is 0.14 eV, by two HSE06 runs in our DFT code on r²SCAN's structures: the perfect supercell at its one k-point, and the crystal's own cell on a k-mesh. Having only one k-point shifts that level, usually downwards through the exact exchange, and counting the step from it cancels that error.", "As the Fermi level rises through the gap, the defect's charge goes from +2 to +1, then 0. (+2/+1) lies 0.46 eV above the valence-band top and 0.51 eV below the conduction-band bottom. (+1/0) lies 0.90 eV above the valence-band top and 0.07 eV below the conduction-band bottom. No negative state was found to be stable in the gap (though the crossing (0/−1) lies only 0.16 eV inside the conduction band).", "Counting from the valence-band top, the study from r²SCAN's energies, in the same gap, has (+2/+1) at 0.44 eV; (+1/0) at 0.89 eV.", "At a charge of +2, it has 4 Sb at 2.88 to 2.91 Å and 4 Y at 3.27 to 3.41 Å, where Au had 4 Sb at 2.78 Å and 4 Y at 3.03 Å. At a charge of +1, with one unpaired electron and 68% of the atoms' spin on two Y, it has 5 Sb at 2.83 to 3.27 Å and 2 Y at 3.05 to 3.10 Å, where Au had 4 Sb at 2.78 Å and 4 Y at 3.03 Å (of which 2 Y are now 3.69 to 3.90 Å away), and lies 1.1 Å off the site. At a charge of 0, with two unpaired electrons and 77% of the atoms' spin on three Y, it has 5 Sb at 2.80 to 3.34 Å and 2 Y at 3.09 to 3.15 Å, where Au had 4 Sb at 2.78 Å and 4 Y at 3.03 Å (of which 2 Y are now 3.56 to 3.85 Å away), and lies 1.1 Å off the site, and one Sb atom has moved 0.8 Å away from the defect's site.", "In r²SCAN another spin lay about as low at a charge of 0. The hybrid wasn't run with that spin, so such a charge may be more stable than it seems here.", "The remaining notes are on the crystal's structure and ground state.", "Without spin–orbit coupling, a narrow gap in r²SCAN of a compound of Sb, Te, Hg or Tl can be too wide as well as too narrow."]}, "run_times": {"this_property": ["Our DFT code, r²SCAN single point (20 atoms, 3×3×3 k-mesh): 10 s on 4 vCPUs (AMD EPYC).", "Our DFT code, HSE06 single point with band energies (20 atoms, 32 k-points, bands at 1 k-point): 2.7 min on 16 vCPUs (AMD EPYC).", "Our DFT code, r²SCAN single point with band energies (20 atoms, 32 k-points, bands at 4 k-points): 15 s on 4 vCPUs (AMD EPYC).", "Our DFT code, r²SCAN DFPT Γ-point phonons, permittivity and Born charges with their ground state (20 atoms, 4×4×4 k-mesh, further k-points of its own for the field's response): 4.9 min on 16 vCPUs (AMD EPYC).", "pydefect, finite-size charge corrections, 42 runs: 2 to 5 s each on 4 vCPUs, summing to 2.1 min.", "Our DFT code, HSE06 single point of the perfect supercell for the step to the valence-band top (60 atoms, 1 k-point): 24 s on 16 vCPUs (Intel Xeon).", "Our DFT code, HSE06 single point with band edges for the step to the valence-band top (20 atoms, 64 k-points): 47 s on 16 vCPUs (Intel Xeon).", "Its runs, timed or not, include those on the perfect crystal, and the semilocal search for the defect's structures."]}}